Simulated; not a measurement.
{"material": "amorphous Ge₃₁Se₅₂Te₁₇", "nominal_atomic_percent": {"Ge": 31.0, "Se": 52.0, "Te": 17.0}, "how_its_cells_were_made": "A learned potential (a NEP) cooled 6 melts of about 100 atoms (starting temperature 1200 K) at 0.7 K/ps, under 0.3 GPa, and another, PET-MAD, annealed them. VASP, in r²SCAN+rVV10 without spin, then relaxed each glass's atoms and volume at 0 K. The melts were cooled under a load, which was chosen to bring six trial glasses near their measured densities. So fast a quench leaves more disorder than a real glass has, and the composition may really crystallise or unmix.", "cells": 6, "density": {"method": "The volume that VASP's r²SCAN+rVV10 gave after the learned potential's quench.", "known_error": "It was about 4% under the measured density in 32 chalcogenide glasses and films.", "g_per_cm3": 4.46}, "thermal_conductivity": {"method": "Calculated by the harmonic theory of Allen and Feldman, in r²SCAN+rVV10 without spin, by our plane-wave PAW DFT code. That relaxed each cell's atoms again at its volume, to 0.003 eV/Å, and found its force constants by perturbation theory, at 300 eV and Γ. They were interpolated to 4×4×4 wavevectors, with the long-ranged forces of the Born charges. A mode's diffusivity sums its couplings to the others by the heat flux, and we gave that sum's delta function a Gaussian's standard deviation of 0.37 to 0.38 meV, which is four spacings of the lower half of the modes. The modes have Bose–Einstein statistics, and the structure is frozen at every temperature. Anharmonicity, the long free paths of sound waves, any electrons' heat and a film's interfaces are left out.", "known_error": "It usually reads low, and it failed its check on changes. For about 35 chalcogenide glasses and films at room temperature, it gave a median of about 0.75 of the measured value, and 0.6 to 1.15 for eight in ten. Most bulk selenides read about 0.7, as did Ge₂Sb₂Te₅, the best-measured film, while one laboratory's films and two Te-rich glasses mostly read high. It followed the changes among bulk Ge–Ga–Se glasses, but among like tellurides it did worse than assuming none. Other temperatures are unchecked, and many such glasses soften or crystallise below 600 K.", "numerical_tests": "In tests on about ten chalcogenide cells, another k-point moved the value at 300 K by up to 4%, and the recommended 500 eV by about 1% at most. Leaving out the Born charges' forces lowered it by 2 to 6%. VASP's force constants, with our own sum, gave 7% more in one cell. Twice the atoms moved GeSe₂'s by −1 ± 3%.", "at_300_k_w_per_m_k": 0.139, "its_standard_error_over_the_cells": 0.004, "by_cell_at_300_k_w_per_m_k": {"1": 0.141, "2": 0.15, "3": 0.15, "4": 0.133, "5": 0.136, "6": 0.125}, "thermal_diffusivity_at_300_k_mm2_per_s": 0.112, "by_temperature_w_per_m_k": {"100 K": 0.125, "150 K": 0.133, "200 K": 0.136, "250 K": 0.138, "300 K": 0.139, "400 K": 0.14, "500 K": 0.141, "600 K": 0.141}}, "minimum_thermal_conductivity": {"method": "Cahill and Pohl's formula, for comparison, with the speeds of sound from Voigt's averages of VASP's r²SCAN+rVV10 elastic constants. For those a learned potential proposed how the ions follow a strain.", "known_error": "It reads high. For about 35 chalcogenides, the value at 300 K was a median 1.3 times the measured one, and 1.1 to 2.1 for eight in ten. Such cells' Young's moduli average about 14% under the measured ones, so the speeds are probably a little low.", "longitudinal_and_transverse_speeds_km_per_s": [2.2, 1.19], "at_300_k_w_per_m_k": 0.25, "at_high_temperature_w_per_m_k": 0.25}, "thermodynamics": {"method": "Our harmonic sums over the same r²SCAN+rVV10 modes of our DFT code, at constant volume.", "known_error": "They weren't checked against measurements. They leave out anharmonicity, expansion, the glass transition and the configurational entropy.", "heat_capacity_j_per_g_k": {"100 K": 0.203, "150 K": 0.242, "200 K": 0.261, "250 K": 0.271, "300 K": 0.277, "400 K": 0.284, "500 K": 0.287, "600 K": 0.289}, "vibrational_entropy_at_300_k_j_per_k_and_mole_of_atoms": 41.5, "zero_point_energy_mev_per_atom": 26.7}, "vibrations": {"method": "Our sums over the same harmonic r²SCAN+rVV10 modes and Allen–Feldman diffusivities of our DFT code, with the cells pooled. A participation ratio is 1 where all atoms share a mode's energy equally.", "known_error": "They weren't checked against measurements. In four cells of various glasses, VASP's wavenumbers agreed within about 5 cm⁻¹ (root mean square). So small a cell describes the lowest band poorly, and overstates a localised mode's participation ratio.", "columns": ["per cent of the modes", "their mean diffusivity in mm²/s", "per cent of the conductivity at 300 K", "their mean participation ratio at Γ", "per cent of the infrared intensity at Γ, by the Born charges of every cell"], "by_wavenumber_per_cm": {"0 to 20": [2.8, 0.453, 12.0, 0.37, 0.1], "20 to 40": [8.6, 0.292, 23.4, 0.42, 0.5], "40 to 60": [10.7, 0.203, 20.3, 0.42, 1.2], "60 to 80": [12.0, 0.155, 17.3, 0.46, 2.0], "80 to 100": [10.9, 0.109, 11.0, 0.42, 3.1], "100 to 120": [6.8, 0.078, 4.9, 0.34, 2.6], "120 to 140": [4.0, 0.044, 1.6, 0.23, 1.6], "140 to 160": [3.2, 0.017, 0.5, 0.15, 3.1], "160 to 180": [4.1, 0.016, 0.6, 0.13, 3.0], "180 to 200": [4.8, 0.018, 0.8, 0.12, 5.4], "200 to 220": [4.9, 0.015, 0.7, 0.1, 6.7], "220 to 240": [5.1, 0.017, 0.8, 0.1, 14.1], "240 to 260": [6.2, 0.046, 2.3, 0.15, 27.3], "260 to 280": [5.4, 0.042, 1.8, 0.17, 12.2], "280 to 300": [6.3, 0.028, 1.4, 0.14, 10.1], "300 to 320": [4.0, 0.024, 0.8, 0.12, 6.5], "320 to 340": [0.4, 0.006, 0.0, 0.06, 0.5]}}, "dielectric_response": {"method": "Perturbation theory in r²SCAN+rVV10 by our DFT code, on one shifted k-point, with the ions' part from the harmonic modes at Γ. One soft mode can dominate that part in a cell, so these are medians over every cell.", "known_error": "These weren't checked against measurements, and defect levels in a quenched cell's gap can inflate them. In 99 chalcogenide cells the electronic constant was a median 6% above that of a method in VASP, and the static one 9%. In cells 1, 2 and 3, the program warned that the k-points may be too few for this response.", "electronic_dielectric_constant": 7.49, "static_dielectric_constant": 10.8, "mean_born_charges_e": {"Ge": 2.34, "Se": -1.32, "Te": -0.19}}, "run_times": ["r²SCAN+rVV10 relaxation, perturbation theory with a field and Allen–Feldman sums in our DFT code, 6 runs (100 atoms): 997 to 1,501 s each on 16 vCPUs (AMD EPYC)."]}